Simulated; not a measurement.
{"formula": "Cu3TiTe2S2", "space_group": "Cmm2", "property": "orbital make-up of the electronic states", "method": {"name": "r²SCAN, with Löwdin's projections of the states", "program": "our DFT code", "known_error": "In our tests on 61 crystals, our DFT code and VASP agreed within 0.05 eV on a centre and 1 point on a share nine times in ten, but another choice of orbitals often changes a share by 10 to 60% of itself, and typically moves a centre by 0.1 eV, or by 0.3 for an early metal's d and 0.7 for a metal's p."}, "notes": ["Our DFT code projects the states on free atoms' orbitals, made orthogonal by Löwdin's method, and our own script averages over energy, so counts and shares are approximate.", "A shell's centre is the mean energy of the middle 80% of its filled states, over all its element's atoms, and its marks are the means around their 10% and 90% points. Its count includes its share of the bonds, so a formally empty shell has one too.", "Energies are from the Fermi level, and states are counted down to −12 eV, or −17 for Ti 3d, Te 5s, Te 5p and S 3p. A shell may have gaps between its marks, so its centre is a mean and needn't be a level. Weight in a distant band can pull a mark far out, and the centre too.", "Densities of states are of both spins, and are converged to about 5%, except beside narrow peaks and in dips. Those at the Fermi level are averaged over about 0.1 eV, so beside a steep edge they take in its tail.", "The rest of the states lies in shells that aren't named, such as most elements' outer s, or in no orbital, as between the atoms. Most metals' empty p shells aren't projected on, so their neighbours' counts and shares take in part of that weight.", "These states are calculated without spin–orbit coupling, which would split Te 5p."], "values": {"filled_shells": {"Cu 3d": {"electrons_per_atom": 9.7, "centre_eV": -2.32, "lower_mark_eV": -3.7, "upper_mark_eV": -1.1}, "Ti 3d": {"electrons_per_atom": 2.9, "centre_eV": -2.25, "lower_mark_eV": -6.4, "upper_mark_eV": -0.5}, "Te 5s": {"electrons_per_atom": 1.8, "centre_eV": -11.1, "lower_mark_eV": -11.5, "upper_mark_eV": -7.1}, "Te 5p": {"electrons_per_atom": 4.4, "centre_eV": -2.56, "lower_mark_eV": -4.6, "upper_mark_eV": -0.5}, "S 3p": {"electrons_per_atom": 4.8, "centre_eV": -3.46, "lower_mark_eV": -5.1, "upper_mark_eV": -0.9}}, "states_at_the_fermi_level_per_eV_per_atom": 0.49, "mean_states_per_eV_per_atom_in_ranges_from_the_fermi_level": {"−1.5 to 0 eV": 1.0, "−0.3 to 0 eV": 0.87, "0 to 0.3 eV": 0.39, "0 to 1.5 eV": 0.084}, "shares_at_the_fermi_level_percent": {"Te 5p": 38, "Cu 3d": 31, "S 3p": 17, "Ti 3d": 9, "the rest": 4}, "states_at_the_fermi_level_per_eV_per_atom_of_its_element": {"Cu 3d": 0.41, "Ti 3d": 0.36, "Te 5s": 0.004, "Te 5p": 0.76, "S 3p": 0.34}}, "structure": {"cell": {"a": 8.092, "b": 7.85, "c": 5.738}, "sites": [["Cu", "2a", 0, 0, 0], ["Cu", "4c", 0.25, 0.25, 0.4524], ["Ti", "2a", 0, 0, 0.4895], ["Te", "4d", 0.2665, 0, 0.7523], ["S", "4e", 0, 0.2305, 0.2518]], "relaxed_in": "r²SCAN", "starting_structure": "a calculated one, made by putting other elements into a structure from the Materials Project or the Crystallography Open Database and relaxing it with the learned potential PET-OMat"}, "ground_state": {"method": "r²SCAN", "program": "our DFT code", "energy_above_hull_meV_per_atom": 62, "magnetic_order": "none"}, "notes_on_the_results": {"notes": ["Within 1.5 eV of the Fermi level the density of states, per eV and atom and averaged over about 0.1 eV, is highest (2.06) at −1.45 eV. It stays above half of that from −2.53 to −0.98 eV, which reaches beyond those 1.5 eV. Within 1.5 eV of the Fermi level it is lowest (0.000) at +1.10 eV."]}, "run_times": {"this_property": ["Our DFT code, r²SCAN single point with density of states (8 atoms, 294 k-points, 12×12×12 k-mesh for the density of states): 31 s on 16 vCPUs (AMD EPYC)."]}}